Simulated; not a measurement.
{"formula": "Cr2Se3S", "space_group": "P3m1", "property": "a calculation that gave no result", "of": {"calculation": "magnetocrystalline anisotropy", "settings": {"functional": "r2SCAN", "self-consistent": false}}, "method": {"name": "magnetocrystalline anisotropy, for the crystal as relaxed in r²SCAN+rVV10", "program": "dft"}, "notes": ["The remaining notes are on the crystal's structure and ground state.", "r²SCAN+rVV10 can choose the wrong magnetic order, or give one to a crystal that really has none."], "caution": "The crystal's structure or ground state is in some doubt; see the notes after the results.", "structure": {"cell": {"a": 3.259, "c": 12.705}, "sites": [["Cr", "1a", 0, 0, 0], ["Cr", "1a", 0, 0, 0.4841], ["Se", "1b", "1/3", "2/3", 0.1244], ["Se", "1b", "1/3", "2/3", 0.8756], ["Se", "1c", "2/3", "1/3", 0.6109], ["S", "1c", "2/3", "1/3", 0.3748]], "relaxed_in": "r²SCAN+rVV10", "starting_structure": "a calculated one from the Open Quantum Materials Database"}, "ground_state": {"method": "r²SCAN+rVV10", "program": "dft", "energy_above_hull_meV_per_atom": 182, "magnetic_order": "antiferromagnetic"}, "notes_on_the_results": {"notes": ["The anisotropy is not settled, since the spins' response to spin–orbit coupling comes out unstable. An unstable response may be the method's fault, or the calculated collinear order may be no minimum.", "The remaining notes are on the crystal's structure and ground state.", "A non-collinear magnetic order, of which none was calculated, is likely to be lower.", "In its magnetic order, a distortion strains the crystal by up to 0.8% and shifts atoms by up to 0.02 Å, which is averaged out in the structure that is given.", "Calculated moments can open a gap as narrow as this crystal's in one that is really a metal, as r²SCAN's do in TaSe₂, though a real gap may also be wider."]}, "run_times": {"this_calculation": ["r²SCAN single point with force-theorem magnetic anisotropy, stopped by an error, 3 runs (24 atoms, 35 k-points, spin-polarised): 2.0 to 4.1 min each on 16 vCPUs (AMD EPYC), summing to 9.1 min."]}}